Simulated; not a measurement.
{"material": "Os on Ga₂AsP(001)", "family": "semiconductors under one contact", "design": {"semiconductor": "Ga2AsP", "face": "(001)", "contact": "Os"}, "name": "Os on Ga₂AsP(001)", "semiconductor": "Ga2AsP", "semiconductor_face": "(001)", "contact": "Os", "contact_structure": "hcp", "contact_space_group": "P6_3/mmc", "spin": "none, so any magnetic order is left out", "terminating_element": null, "segregated_element": null, "method": "Periodic cells of alternating semiconductor and contact, each with two interfaces and its own orientation of the contact, which takes the strain. The learned potential PET-MAD chose each cell's endings and arrangement. Our DFT code then relaxed all but the semiconductor's middle in r²SCAN (PAW, 480 eV). A barrier joins r²SCAN's Fermi level to the bulk's HSE06 band edges through the electrostatic potential in that middle, with spin–orbit coupling in the valence edge. It and the interface energy are means of the cell's two interfaces. The interface energy is against the bulk semiconductor and the strained contact, whose strain energy is the learned potential's, at the chemical potentials given, which are in the middle of any range that is left free, and against the pure element for any added atoms. That with no reservoir has each cell at the potentials that favour it least, of those that the two crystals allow with the difference between the two mixed elements held as given. A relaxation has settled once its forces are under 0.12 eV/Å and the next step promises under 0.03 eV, or once they are under 0.35 eV/Å and two steps have gained under 0.03 eV.", "check_against_measurements": {"summary": "The calculated electron barriers were compared with 84 published values, for cleanly laid metals and a few silicides on 16 semiconductors, and their difference between two semiconductors under one contact was 0.42 eV off (root mean square), or 0.38 eV without two partly finished cases. Diamond, SiC, GaN and ZnO were then set aside, as their barriers had been 0.6 to 1.2 eV off in separate checks of changing the contact, and on the other eleven it was 0.30 eV off, against 0.58 eV for predicting none, with barriers that were 0.16 eV too low on average, and nearly 0.4 eV on ZnS, ZnTe and CdTe. The difference between two contacts on one III–V crystal was worse than predicting none, and so was that between two nitrides or other such compounds on Si or Ge. On Ge, counting a later comparison, six of the seven contacts that were calculated under 0.35 eV measure 0.49 to 0.60. The ordered alloys, InAs, GaSb, AlSb, AlP, BP, BAs, BeTe, CdSe, the polar faces of CdS, compound contacts on any of these but Si and Ge, hole barriers, interface energies and the effect of changing the face are unchecked.", "properties": {"electron barrier": {"bar": "missed, with an error in a change of 0.42 eV, against a bar of 0.40 and 1.50 for predicting no change, once two partly finished cases are counted", "least_change_taken_as_resolved": "0.45 eV"}}, "failed": {"a barrier's change between two contacts on one III–V crystal": "an error in a change of 0.22 eV, against a bar of 0.40 and 0.17 for predicting no change", "a barrier's change between two nitrides or other such compounds on Si or Ge": "an error in a change of 0.36 eV, against a bar of 0.40 and 0.26 for predicting no change"}}, "notes": ["arsenic's chemical potential is against its layers as r²SCAN relaxed them, which lie much further apart than in grey arsenic", "every interface is clean and at 0 K; the search lets the outer 3 to 4 Å of each crystal mix, which for a reactive metal can take up most or all of the contact, as that may be only 11 Å thick", "the search is short and can miss the lowest arrangement, and the barriers have no image lowering or band bending", "the k-mesh is shifted to leave out the zone's centre, so states at a band's very edge aren't sampled; a negative barrier means that the Fermi level lies in the band, and its size is rough", "VASP supplied the band edges' small steps from the k-mesh to the true extrema, and the spin–orbit shift", "the two mixed elements' chemical potentials differ as the energies of formation of GaAs and GaP do, or as nearly as the contact allows", "Ga₂AsP is an ordered crystal, which stands for the alloy with equal parts"], "caution": "Some of these results are doubtful; see the notes after them.", "electron_barrier_eV": 0.93, "hole_barrier_eV": 0.88, "hse06_band_gap_eV": 1.81, "interface_energy_J_per_m2": 2.0, "interface_energy_with_no_reservoir_J_per_m2": 2.27, "values_are": "means over the cells", "cells_without_a_result": 0, "barrier_standard_error_eV": 0.1, "barrier_standard_error_is": "from the 0.14 eV by which such a contact's cells usually scatter", "chemical_potentials_against_the_elements_eV": {"Ga": -0.44, "As": -0.44, "P": -0.59, "Os": 0.0}, "cells": [{"contact_face": "(0001)", "contact_strains_percent": [1.5, -2.3], "area_angstrom2": 77.2, "formula": "As25Ga45Os96P25", "electron_barrier_eV": 0.98, "hole_barrier_eV": 0.83, "interface_energy_J_per_m2": 2.03, "k_mesh": [6, 2, 1], "largest_force_eV_per_angstrom": 0.058, "relaxation_settled": true, "thickest_mixed_layer_angstrom": 0.0, "contact_atoms": 96, "contact_atoms_over_3.6_angstrom_from_the_semiconductors": 72, "structure_from_the_learned_potential": {"lattice_angstrom": [[3.93, 3.931, 0.0], [-11.791, 7.861, 0.0], [-4.477, 0.4, 44.198]], "species": ["Os", "Os", "Os", "Os", "Os", "Os", "Os", "Os", "Os", "Os", "Os", "Os", "Os", "Os", "Os", "Os", "Os", "Os", "Os", "Os", "Os", "Os", "Os", "Os", "P", "P", "P", "P", "P", "Ga", "Ga", "Ga", "Ga", "Ga", "As", "As", "As", "As", "As", "Ga", "Ga", "Ga", "Ga", "Ga", "P", "P", "P", "P", "P", "Ga", "Ga", "Ga", "Ga", "Ga", "As", "As", "As", "As", "As", "Ga", "Ga", "Ga", "Ga", "Ga", "P", "P", "P", "P", "P", "Ga", "Ga", "Ga", "Ga", "Ga", "As", "As", "As", "As", "As", "Ga", "Ga", "Ga", "Ga", "Ga", "P", "P", "P", "P", "P", "Ga", "Ga", "Ga", "Ga", "Ga", "As", "As", "As", "As", "As", "Ga", "Ga", "Ga", "Ga", "Ga", "P", "P", "P", "P", "P", "Ga", "Ga", "Ga", "Ga", "Ga", "As", "As", "As", "As", "As", "Os", "Os", "Os", "Os", "Os", "Os", "Os", "Os", "Os", "Os", "Os", "Os", "Os", "Os", "Os", "Os", "Os", "Os", "Os", "Os", "Os", "Os", "Os", "Os", "Os", "Os", "Os", "Os", "Os", "Os", "Os", "Os", "Os", "Os", "Os", "Os", "Os", "Os", "Os", "Os", "Os", "Os", "Os", "Os", "Os", "Os", "Os", "Os", "Os", "Os", "Os", "Os", "Os", "Os", "Os", "Os", "Os", "Os", "Os", "Os", "Os", "Os", "Os", "Os", "Os", "Os", "Os", "Os", "Os", "Os", "Os", "Os"], "cartesian_positions_angstrom": [[-7.038, 9.262, -16.667], [-4.366, 8.614, -16.609], [-8.976, 7.294, -16.608], [-9.646, 9.89, -16.59], [-3.768, 5.983, -16.551], [-11.581, 7.965, -16.584], [-6.341, 6.63, -16.574], [-1.102, 5.322, -16.537], [1.496, 4.667, -16.543], [-5.693, 4.029, -16.532], [-3.063, 3.352, -16.516], [-0.482, 2.705, -16.506], [-5.886, 8.233, -14.551], [-7.878, 6.195, -14.538], [2.652, 3.509, -14.5], [-2.607, 4.898, -14.454], [-6.539, 10.761, -14.503], [-8.533, 8.806, -14.496], [-0.67, 6.832, -14.432], [0.697, 1.576, -14.451], [-3.31, 7.521, -14.436], [-0.012, 4.226, -14.383], [-1.957, 2.265, -14.226], [-5.284, 5.624, -14.221], [-9.956, 8.106, -12.633], [-5.686, 3.951, -12.606], [1.831, 4.47, -12.586], [-1.996, 3.85, -12.49], [-5.808, 7.267, -12.495], [-7.885, 7.776, -11.329], [-3.857, 7.781, -11.252], [-0.096, 0.114, -11.218], [-0.053, 4.016, -11.159], [-3.872, 3.886, -11.033], [-7.857, 9.816, -9.893], [-7.899, 5.849, -9.804], [0.014, 2.026, -9.727], [-3.881, 5.898, -9.695], [-0.022, 5.88, -9.623], [-5.925, 9.812, -8.357], [-5.923, 5.909, -8.344], [-9.775, 9.819, -8.346], [-1.936, 1.968, -8.27], [-1.98, 5.897, -8.21], [-9.824, 7.852, -6.994], [-5.9, 3.962, -6.949], [-5.912, 7.862, -6.98], [1.984, 3.912, -6.966], [-1.966, 3.918, -6.922], [-7.861, 7.862, -5.61], [-3.93, 3.931, -5.61], [-3.93, 7.862, -5.61], [0.0, 0.0, -5.61], [0.0, 3.931, -5.61], [-7.861, 9.827, -4.171], [-3.93, 5.896, -4.171], [-7.861, 5.896, -4.171], [0.0, 1.965, -4.171], [0.0, 5.896, -4.171], [-9.826, 9.827, -2.731], [-5.896, 5.896, -2.731], [-5.896, 9.827, -2.731], [-1.965, 1.965, -2.731], [-1.965, 5.896, -2.731], [-9.826, 7.862, -1.39], [-5.896, 3.931, -1.39], [-5.896, 7.862, -1.39], [1.965, 3.931, -1.39], [-1.965, 3.931, -1.39], [-7.861, 7.862, -0.048], [-3.93, 3.931, -0.048], [-3.93, 7.862, -0.048], [0.0, 0.0, -0.048], [0.0, 3.931, -0.048], [-7.861, 9.827, 1.39], [-3.93, 5.896, 1.39], [-7.861, 5.896, 1.39], [0.0, 1.965, 1.39], [0.0, 5.896, 1.39], [-9.826, 9.827, 2.83], [-5.896, 5.896, 2.83], [-5.896, 9.827, 2.83], [-1.965, 1.965, 2.83], [-1.965, 5.896, 2.83], [-9.826, 7.862, 4.172], [-5.896, 3.931, 4.172], [-5.896, 7.862, 4.172], [1.965, 3.931, 4.172], [-1.965, 3.931, 4.172], [-7.861, 7.862, 5.513], [-3.93, 3.931, 5.513], [-3.93, 7.862, 5.513], [0.0, 0.0, 5.513], [0.0, 3.931, 5.513], [-7.865, 9.827, 6.99], [-3.944, 5.894, 6.93], [-7.868, 5.912, 6.964], [0.002, 1.95, 6.968], [0.016, 5.893, 6.944], [-1.972, 5.889, 8.321], [-5.89, 5.916, 8.377], [-1.964, 1.945, 8.4], [-5.887, 9.877, 8.424], [-9.842, 9.789, 8.432], [-1.978, 7.833, 9.667], [-1.975, 3.96, 9.693], [-5.804, 7.888, 9.723], [1.897, 3.9, 9.757], [-9.825, 7.864, 9.874], [-3.959, 3.934, 10.972], [-7.718, 7.845, 11.103], [-3.852, 7.826, 11.118], [-0.073, 3.97, 11.126], [3.815, 3.903, 11.16], [-0.526, 2.008, 12.512], [-7.374, 5.857, 12.56], [-3.976, 5.816, 12.548], [-7.754, 9.775, 12.633], [-0.005, 6.014, 12.636], [-5.615, 5.762, 14.413], [-2.237, 2.44, 14.417], [-3.619, 7.702, 14.64], [-1.041, 7.048, 14.637], [-8.89, 9.025, 14.685], [-0.337, 4.425, 14.656], [-6.892, 10.972, 14.691], [-2.962, 5.102, 14.65], [-6.275, 8.397, 14.676], [-8.276, 6.414, 14.704], [0.362, 1.827, 14.716], [2.262, 3.758, 14.711], [-5.161, 7.228, 16.7], [-4.507, 4.651, 16.702], [0.109, 5.96, 16.715], [-1.227, 1.369, 16.745], [-1.877, 3.946, 16.731], [-7.11, 5.285, 16.743], [-2.535, 6.604, 16.737], [-7.762, 7.917, 16.771], [-8.425, 10.528, 16.785], [-5.825, 9.86, 16.79], [0.755, 3.34, 16.781], [-10.381, 8.547, 16.823], [-0.364, 4.431, 18.929], [2.269, 3.773, 18.956], [-2.326, 2.456, 18.932], [0.292, 1.802, 18.948], [-8.863, 9.002, 18.966], [-6.243, 8.334, 18.959], [-3.638, 7.689, 18.931], [-6.907, 10.96, 18.973], [-8.211, 6.378, 18.946], [-5.594, 5.729, 18.927], [-2.981, 5.069, 18.922], [-1.007, 7.047, 18.918], [0.738, 3.324, 21.097], [-8.427, 10.522, 21.117], [-1.225, 1.359, 21.107], [-10.389, 8.56, 21.115], [-7.766, 7.896, 21.116], [-5.146, 7.241, 21.116], [-2.532, 6.593, 21.095], [-5.8, 9.861, 21.117], [-7.111, 5.277, 21.112], [-4.498, 4.629, 21.101], [-1.881, 3.978, 21.099], [0.084, 5.944, 21.1], [-0.364, 4.424, 23.27], [2.262, 3.76, 23.263], [-2.329, 2.459, 23.268], [0.299, 1.799, 23.266], [-8.865, 8.998, 23.284], [-6.245, 8.341, 23.286], [-3.629, 7.69, 23.293], [-6.899, 10.964, 23.275], [-8.211, 6.375, 23.287], [-5.596, 5.726, 23.297], [-2.982, 5.076, 23.28], [-1.019, 7.042, 23.276], [0.743, 3.328, 25.417], [-8.415, 10.529, 25.423], [-1.237, 1.349, 25.406], [-10.386, 8.55, 25.43], [-7.758, 7.892, 25.453], [-5.143, 7.25, 25.473], [-2.53, 6.591, 25.472], [-5.802, 9.859, 25.453], [-7.116, 5.278, 25.472], [-4.5, 4.621, 25.464], [-1.882, 3.978, 25.446], [0.076, 5.949, 25.432]]}, "structure_relaxed_in_r2scan": {"lattice_angstrom": [[3.93, 3.931, 0.0], [-11.791, 7.861, 0.0], [-4.509, 0.402, 44.137]], "species": ["Os", "Os", "Os", "Os", "Os", "Os", "Os", "Os", "Os", "Os", "Os", "Os", "Os", "Os", "Os", "Os", "Os", "Os", "Os", "Os", "Os", "Os", "Os", "Os", "P", "P", "P", "P", "P", "Ga", "Ga", "Ga", "Ga", "Ga", "As", "As", "As", "As", "As", "Ga", "Ga", "Ga", "Ga", "Ga", "P", "P", "P", "P", "P", "Ga", "Ga", "Ga", "Ga", "Ga", "As", "As", "As", "As", "As", "Ga", "Ga", "Ga", "Ga", "Ga", "P", "P", "P", "P", "P", "Ga", "Ga", "Ga", "Ga", "Ga", "As", "As", "As", "As", "As", "Ga", "Ga", "Ga", "Ga", "Ga", "P", "P", "P", "P", "P", "Ga", "Ga", "Ga", "Ga", "Ga", "As", "As", "As", "As", "As", "Ga", "Ga", "Ga", "Ga", "Ga", "P", "P", "P", "P", "P", "Ga", "Ga", "Ga", "Ga", "Ga", "As", "As", "As", "As", "As", "Os", "Os", "Os", "Os", "Os", "Os", "Os", "Os", "Os", "Os", "Os", "Os", "Os", "Os", "Os", "Os", "Os", "Os", "Os", "Os", "Os", "Os", "Os", "Os", "Os", "Os", "Os", "Os", "Os", "Os", "Os", "Os", "Os", "Os", "Os", "Os", "Os", "Os", "Os", "Os", "Os", "Os", "Os", "Os", "Os", "Os", "Os", "Os", "Os", "Os", "Os", "Os", "Os", "Os", "Os", "Os", "Os", "Os", "Os", "Os", "Os", "Os", "Os", "Os", "Os", "Os", "Os", "Os", "Os", "Os", "Os", "Os"], "cartesian_positions_angstrom": [[-6.997, 9.273, -16.63], [-4.325, 8.638, -16.564], [-8.938, 7.297, -16.571], [-9.602, 9.911, -16.56], [-3.735, 5.999, -16.524], [-11.557, 7.97, -16.561], [-6.326, 6.637, -16.562], [-1.06, 5.346, -16.531], [1.532, 4.675, -16.547], [-5.67, 4.026, -16.541], [-3.045, 3.37, -16.512], [-0.449, 2.718, -16.502], [-5.866, 8.227, -14.535], [-7.844, 6.201, -14.484], [2.662, 3.544, -14.479], [-2.57, 4.897, -14.459], [-6.498, 10.784, -14.49], [-8.51, 8.817, -14.478], [-0.656, 6.847, -14.426], [0.724, 1.59, -14.446], [-3.274, 7.531, -14.417], [0.045, 4.257, -14.403], [-1.951, 2.273, -14.195], [-5.252, 5.625, -14.195], [-9.999, 8.123, -12.605], [-5.646, 3.943, -12.59], [1.854, 4.482, -12.543], [-2.07, 3.852, -12.439], [-5.85, 7.233, -12.481], [-7.921, 7.781, -11.342], [-3.86, 7.757, -11.283], [-0.113, 0.108, -11.163], [-0.081, 4.021, -11.201], [-3.901, 3.876, -10.97], [-7.859, 9.8, -9.874], [-7.916, 5.836, -9.829], [0.007, 2.052, -9.726], [-3.887, 5.909, -9.678], [-0.036, 5.851, -9.607], [-5.922, 9.802, -8.349], [-5.939, 5.913, -8.351], [-9.784, 9.811, -8.338], [-1.942, 1.965, -8.267], [-1.986, 5.89, -8.193], [-9.825, 7.844, -6.984], [-5.902, 3.964, -6.947], [-5.916, 7.858, -6.969], [1.984, 3.91, -6.96], [-1.971, 3.912, -6.91], [-7.861, 7.862, -5.61], [-3.93, 3.931, -5.61], [-3.93, 7.862, -5.61], [0.0, 0.0, -5.61], [0.0, 3.931, -5.61], [-7.861, 9.827, -4.171], [-3.93, 5.896, -4.171], [-7.861, 5.896, -4.171], [0.0, 1.965, -4.171], [0.0, 5.896, -4.171], [-9.826, 9.827, -2.731], [-5.896, 5.896, -2.731], [-5.896, 9.827, -2.731], [-1.965, 1.965, -2.731], [-1.965, 5.896, -2.731], [-9.826, 7.862, -1.39], [-5.896, 3.931, -1.39], [-5.896, 7.862, -1.39], [1.965, 3.931, -1.39], [-1.965, 3.931, -1.39], [-7.861, 7.862, -0.048], [-3.93, 3.931, -0.048], [-3.93, 7.862, -0.048], [0.0, 0.0, -0.048], [0.0, 3.931, -0.048], [-7.861, 9.827, 1.39], [-3.93, 5.896, 1.39], [-7.861, 5.896, 1.39], [0.0, 1.965, 1.39], [0.0, 5.896, 1.39], [-9.826, 9.827, 2.83], [-5.896, 5.896, 2.83], [-5.896, 9.827, 2.83], [-1.965, 1.965, 2.83], [-1.965, 5.896, 2.83], [-9.826, 7.862, 4.172], [-5.896, 3.931, 4.172], [-5.896, 7.862, 4.172], [1.965, 3.931, 4.172], [-1.965, 3.931, 4.172], [-7.861, 7.862, 5.513], [-3.93, 3.931, 5.513], [-3.93, 7.862, 5.513], [0.0, 0.0, 5.513], [0.0, 3.931, 5.513], [-7.868, 9.824, 6.982], [-3.949, 5.89, 6.922], [-7.866, 5.912, 6.957], [-0.002, 1.949, 6.96], [0.016, 5.892, 6.943], [-1.978, 5.88, 8.317], [-5.891, 5.908, 8.382], [-1.962, 1.927, 8.411], [-5.889, 9.865, 8.425], [-9.847, 9.782, 8.43], [-1.994, 7.821, 9.662], [-1.974, 3.949, 9.684], [-5.8, 7.875, 9.724], [1.901, 3.882, 9.766], [-9.835, 7.857, 9.864], [-3.967, 3.913, 10.939], [-7.731, 7.81, 11.068], [-3.856, 7.806, 11.141], [-0.08, 3.953, 11.126], [3.825, 3.872, 11.183], [-0.534, 1.99, 12.513], [-7.382, 5.852, 12.539], [-3.975, 5.768, 12.525], [-7.703, 9.707, 12.635], [-0.014, 6.013, 12.609], [-5.61, 5.757, 14.405], [-2.235, 2.44, 14.4], [-3.603, 7.716, 14.65], [-1.013, 7.04, 14.651], [-8.87, 9.048, 14.698], [-0.328, 4.441, 14.67], [-6.893, 10.977, 14.709], [-2.965, 5.108, 14.67], [-6.267, 8.404, 14.682], [-8.248, 6.399, 14.718], [0.361, 1.834, 14.736], [2.255, 3.764, 14.706], [-5.146, 7.247, 16.713], [-4.492, 4.654, 16.723], [0.104, 5.96, 16.753], [-1.222, 1.365, 16.761], [-1.863, 3.957, 16.738], [-7.108, 5.291, 16.766], [-2.52, 6.625, 16.738], [-7.754, 7.921, 16.78], [-8.42, 10.541, 16.784], [-5.812, 9.878, 16.791], [0.77, 3.363, 16.779], [-10.373, 8.56, 16.824], [-0.356, 4.439, 18.922], [2.276, 3.778, 18.943], [-2.319, 2.464, 18.908], [0.297, 1.813, 18.926], [-8.858, 9.013, 18.94], [-6.235, 8.35, 18.93], [-3.632, 7.698, 18.914], [-6.902, 10.969, 18.94], [-8.207, 6.385, 18.923], [-5.587, 5.737, 18.899], [-2.972, 5.083, 18.899], [-1.005, 7.055, 18.906], [0.749, 3.328, 21.09], [-8.417, 10.526, 21.104], [-1.215, 1.362, 21.105], [-10.382, 8.566, 21.107], [-7.756, 7.903, 21.096], [-5.135, 7.249, 21.104], [-2.52, 6.6, 21.091], [-5.792, 9.871, 21.12], [-7.103, 5.284, 21.103], [-4.486, 4.638, 21.086], [-1.873, 3.982, 21.09], [0.095, 5.951, 21.097], [-0.362, 4.437, 23.256], [2.26, 3.774, 23.245], [-2.325, 2.471, 23.235], [0.298, 1.812, 23.247], [-8.868, 9.01, 23.264], [-6.247, 8.356, 23.255], [-3.627, 7.706, 23.27], [-6.902, 10.979, 23.248], [-8.213, 6.389, 23.262], [-5.597, 5.739, 23.263], [-2.98, 5.09, 23.249], [-1.017, 7.057, 23.255], [0.746, 3.341, 25.413], [-8.419, 10.539, 25.401], [-1.237, 1.357, 25.408], [-10.38, 8.563, 25.423], [-7.761, 7.905, 25.426], [-5.144, 7.258, 25.442], [-2.533, 6.603, 25.458], [-5.801, 9.872, 25.444], [-7.111, 5.293, 25.451], [-4.493, 4.635, 25.444], [-1.878, 3.988, 25.433], [0.085, 5.959, 25.422]]}}, {"contact_face": "(10-10)", "contact_strains_percent": [1.5, -3.5], "area_angstrom2": 46.3, "formula": "As15Ga27Os42P16", "electron_barrier_eV": 0.88, "hole_barrier_eV": 0.93, "interface_energy_J_per_m2": 1.98, "rough_electron_barriers_at_the_semiconductors_upper_and_lower_faces_from_the_field_in_its_middle_eV": [0.96, 0.79], "k_mesh": [6, 4, 1], "largest_force_eV_per_angstrom": 0.042, "relaxation_settled": true, "thickest_mixed_layer_angstrom": 0.3, "contact_atoms": 42, "contact_atoms_over_3.6_angstrom_from_the_semiconductors": 24, "structure_from_the_learned_potential": {"lattice_angstrom": [[3.93, 3.931, 0.0], [-7.861, 3.931, 0.0], [1.26, 2.274, 39.282]], "species": ["Os", "Os", "Os", "Os", "Os", "Os", "Os", "Os", "Os", "Os", "Os", "Os", "Os", "Os", "Os", "Os", "P", "P", "P", "Ga", "Ga", "Ga", "As", "As", "As", "Ga", "Ga", "Ga", "P", "P", "P", "Ga", "Ga", "Ga", "As", "As", "As", "Ga", "Ga", "Ga", "P", "P", "P", "Ga", "Ga", "Ga", "As", "As", "As", "Ga", "Ga", "Ga", "P", "P", "P", "Ga", "Ga", "Ga", "As", "As", "As", "Ga", "Ga", "Ga", "P", "P", "P", "Ga", "Ga", "Ga", "As", "As", "P", "Os", "Os", "As", "Os", "Os", "Os", "Os", "Os", "Os", "Os", "Os", "Os", "Os", "Os", "Os", "Os", "Os", "Os", "Os", "Os", "Os", "Os", "Os", "Os", "Os", "Os", "Os"], "cartesian_positions_angstrom": [[-5.066, 4.987, -17.178], [-2.132, 2.024, -17.174], [-3.119, 6.931, -17.171], [-0.166, 3.992, -17.147], [0.31, 1.528, -16.397], [-4.574, 2.528, -16.38], [2.283, 3.512, -16.379], [-2.614, 4.463, -16.375], [-6.058, 4.01, -14.854], [-4.094, 5.956, -14.848], [0.835, 5.001, -14.78], [-1.15, 2.977, -14.757], [1.36, 2.493, -14.081], [-1.66, 5.484, -14.037], [-0.621, 0.511, -13.937], [-3.623, 3.55, -13.908], [-5.754, 3.415, -12.641], [1.413, 4.238, -12.608], [-1.656, 3.715, -12.553], [0.047, 0.097, -11.489], [-3.835, 3.9, -11.25], [-0.05, 3.924, -10.816], [-3.949, 5.957, -9.931], [0.026, 1.826, -9.705], [-3.942, 2.061, -9.635], [-5.838, 5.867, -8.337], [-2.047, 5.938, -8.326], [-1.944, 1.944, -8.25], [-5.899, 3.936, -6.956], [1.97, 3.893, -6.963], [-1.967, 3.954, -6.978], [-3.93, 3.931, -5.61], [0.0, 0.0, -5.61], [0.0, 3.931, -5.61], [-3.93, 5.896, -4.171], [0.0, 1.965, -4.171], [0.0, 5.896, -4.171], [-5.896, 5.896, -2.731], [-1.965, 1.965, -2.731], [-1.965, 5.896, -2.731], [-5.896, 3.931, -1.39], [1.965, 3.931, -1.39], [-1.965, 3.931, -1.39], [-3.93, 3.931, -0.048], [0.0, 0.0, -0.048], [0.0, 3.931, -0.048], [-3.93, 5.896, 1.39], [0.0, 1.965, 1.39], [0.0, 5.896, 1.39], [-5.896, 5.896, 2.83], [-1.965, 1.965, 2.83], [-1.965, 5.896, 2.83], [-5.896, 3.931, 4.172], [1.965, 3.931, 4.172], [-1.965, 3.931, 4.172], [-3.93, 3.931, 5.513], [0.0, 0.0, 5.513], [0.0, 3.931, 5.513], [-3.9, 5.888, 6.936], [-0.02, 1.965, 6.98], [-0.012, 5.905, 6.959], [-5.853, 5.884, 8.338], [-1.967, 5.869, 8.403], [-2.012, 2.007, 8.424], [1.912, 3.9, 9.69], [-5.889, 3.916, 9.716], [-1.944, 3.978, 9.847], [-0.051, 0.504, 10.882], [-3.978, 3.855, 11.177], [0.045, 3.473, 11.187], [-2.777, 2.234, 12.809], [-5.577, 5.206, 12.892], [-4.033, 7.423, 13.035], [-0.326, 1.88, 13.16], [1.54, 3.764, 13.36], [-1.867, 5.336, 13.414], [-6.706, 4.278, 14.901], [-1.876, 3.353, 14.913], [0.094, 5.316, 14.961], [-4.783, 6.228, 14.985], [0.6, 2.817, 15.668], [-1.34, 0.87, 15.674], [-2.343, 5.782, 15.804], [-4.297, 3.809, 15.827], [-2.806, 2.32, 17.326], [-5.8, 5.298, 17.353], [-0.859, 4.289, 17.324], [-3.82, 7.269, 17.351], [-0.378, 1.849, 18.133], [-3.326, 4.786, 18.124], [1.59, 3.814, 18.116], [-5.277, 2.832, 18.121], [-1.853, 3.322, 19.726], [-4.796, 6.267, 19.714], [0.115, 5.286, 19.716], [-6.76, 4.3, 19.714], [0.606, 2.826, 20.506], [-2.34, 5.777, 20.513], [-1.361, 0.866, 20.513], [-4.305, 3.809, 20.534]]}, "structure_relaxed_in_r2scan": {"lattice_angstrom": [[3.93, 3.931, 0.0], [-7.861, 3.931, 0.0], [1.245, 2.303, 39.281]], "species": ["Os", "Os", "Os", "Os", "Os", "Os", "Os", "Os", "Os", "Os", "Os", "Os", "Os", "Os", "Os", "Os", "P", "P", "P", "Ga", "Ga", "Ga", "As", "As", "As", "Ga", "Ga", "Ga", "P", "P", "P", "Ga", "Ga", "Ga", "As", "As", "As", "Ga", "Ga", "Ga", "P", "P", "P", "Ga", "Ga", "Ga", "As", "As", "As", "Ga", "Ga", "Ga", "P", "P", "P", "Ga", "Ga", "Ga", "As", "As", "As", "Ga", "Ga", "Ga", "P", "P", "P", "Ga", "Ga", "Ga", "As", "As", "P", "Os", "Os", "As", "Os", "Os", "Os", "Os", "Os", "Os", "Os", "Os", "Os", "Os", "Os", "Os", "Os", "Os", "Os", "Os", "Os", "Os", "Os", "Os", "Os", "Os", "Os", "Os"], "cartesian_positions_angstrom": [[-5.086, 4.964, -17.16], [-2.148, 2.005, -17.149], [-3.138, 6.91, -17.155], [-0.178, 3.984, -17.132], [0.292, 1.509, -16.373], [-4.586, 2.518, -16.362], [2.269, 3.482, -16.39], [-2.628, 4.456, -16.38], [-6.066, 3.997, -14.803], [-4.107, 5.958, -14.836], [0.808, 4.979, -14.785], [-1.158, 2.973, -14.774], [1.34, 2.484, -14.062], [-1.669, 5.472, -14.004], [-0.656, 0.494, -13.936], [-3.619, 3.534, -13.938], [-5.701, 3.368, -12.594], [1.391, 4.257, -12.611], [-1.684, 3.682, -12.547], [0.054, 0.126, -11.515], [-3.818, 3.926, -11.226], [-0.062, 3.94, -10.82], [-3.937, 5.988, -9.916], [0.032, 1.842, -9.705], [-3.951, 2.068, -9.626], [-5.836, 5.872, -8.329], [-2.049, 5.943, -8.308], [-1.942, 1.95, -8.251], [-5.898, 3.943, -6.943], [1.972, 3.902, -6.954], [-1.966, 3.953, -6.966], [-3.93, 3.931, -5.61], [0.0, 0.0, -5.61], [0.0, 3.931, -5.61], [-3.93, 5.896, -4.171], [0.0, 1.965, -4.171], [0.0, 5.896, -4.171], [-5.896, 5.896, -2.731], [-1.965, 1.965, -2.731], [-1.965, 5.896, -2.731], [-5.896, 3.931, -1.39], [1.965, 3.931, -1.39], [-1.965, 3.931, -1.39], [-3.93, 3.931, -0.048], [0.0, 0.0, -0.048], [0.0, 3.931, -0.048], [-3.93, 5.896, 1.39], [0.0, 1.965, 1.39], [0.0, 5.896, 1.39], [-5.896, 5.896, 2.83], [-1.965, 1.965, 2.83], [-1.965, 5.896, 2.83], [-5.896, 3.931, 4.172], [1.965, 3.931, 4.172], [-1.965, 3.931, 4.172], [-3.93, 3.931, 5.513], [0.0, 0.0, 5.513], [0.0, 3.931, 5.513], [-3.873, 5.888, 6.922], [0.002, 1.962, 6.975], [0.014, 5.906, 6.948], [-5.821, 5.888, 8.332], [-1.936, 5.876, 8.401], [-1.987, 1.999, 8.429], [1.939, 3.892, 9.677], [-5.851, 3.928, 9.704], [-1.885, 3.979, 9.834], [-0.027, 0.444, 10.884], [-3.917, 3.867, 11.14], [0.094, 3.512, 11.233], [-2.836, 2.216, 12.788], [-5.65, 5.251, 12.887], [-4.021, 7.363, 13.023], [-0.374, 1.84, 13.189], [1.544, 3.772, 13.391], [-1.932, 5.364, 13.439], [-6.746, 4.283, 14.918], [-1.918, 3.367, 14.901], [0.042, 5.328, 14.95], [-4.81, 6.245, 15.002], [0.554, 2.836, 15.648], [-1.387, 0.88, 15.654], [-2.379, 5.79, 15.807], [-4.344, 3.82, 15.826], [-2.84, 2.329, 17.327], [-5.843, 5.316, 17.359], [-0.888, 4.292, 17.326], [-3.86, 7.288, 17.351], [-0.411, 1.861, 18.128], [-3.364, 4.792, 18.11], [1.552, 3.822, 18.114], [-5.31, 2.852, 18.112], [-1.883, 3.335, 19.721], [-4.824, 6.279, 19.714], [0.083, 5.304, 19.714], [-6.789, 4.316, 19.72], [0.581, 2.849, 20.508], [-2.37, 5.789, 20.516], [-1.396, 0.875, 20.51], [-4.334, 3.825, 20.531]]}}], "notes_on_the_results": {"notes": ["in cells 1 and 2 the two interfaces together are rich in the semiconductor's anions, as the search could choose among a face's endings and add atoms; a real contact with fewer to draw on could have another barrier", "the search could add or remove atoms at the chemical potentials given, as if from a reservoir, and the interface energy includes what that gained; had the two crystals been their only source, with pure elements left over or the alloy's proportions shifted, the same cells would give 2.27 J/m², or less if those elements reacted in turn", "along (001) this ordered alloy is a stack of pure planes, and the search tried only three of each face's four endings, so which parent compound's layer meets the contact, and a surplus of up to a plane, may come from that limit or from only a slight preference"]}, "run_times": ["structure search with the learned potential PET-MAD, 5 runs (100 to 231 atoms): 317 to 1,381 s each on 16 vCPUs (AMD EPYC, Intel Xeon).", "r²SCAN relaxation in our DFT code (191 atoms): 722 s on 60 vCPUs (AMD EPYC).", "r²SCAN single point in our DFT code (191 atoms): 590 s on 60 vCPUs (AMD EPYC).", "r²SCAN relaxation in our DFT code (100 atoms): 182 s on 16 vCPUs (AMD EPYC).", "r²SCAN single point in our DFT code (100 atoms): 216 s on 16 vCPUs (AMD EPYC)."]}